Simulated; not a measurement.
{"material": "amorphous SiO₂/largely crystalline HfO₂ with an oxide layer of 75% Pb and 25% Ce", "family": "dipole layers between amorphous silica and largely crystalline hafnia", "design": {"dopant": "Pb", "codopant": "Ce", "share": 25}, "added_cations_1e14_per_cm2": {"Ce": 1.81, "Pb": 5.44}, "method": "Learned potentials made this structure. NEP89 quenched the two films, and PET-MAD relaxed them, and then, with every mass set to 25 u, melted the middle of the stack at 5000 K, held it at 3200 K for 4.5 ps, cooled it to 1400 K in 9 ps and then to 100 K, and relaxed it. r²SCAN at 500 eV (PAW, Γ point, dipole correction) then relaxed it for up to 12 steps, towards 0.12 eV/Å. Atoms tagged 0 stayed where the potentials put them, and those tagged 2 moved as one body. The undoped stacks' and crystalline oxides' values were calculated beforehand in the DFT code, with the same PAW files. A threshold shift is the vacuum step of a blank, which is the same stack with a layer of HfO₂, less this stack's.", "check_against_measurements": "This method missed its check: for six elements, differences between mean shifts were 0.32 V off, where 0.25 was allowed and predicting no change gives 0.44. That supports a large change's direction, and not its size. The other quantities are unchecked. No measured shift was compared for Ce. No measured shift was compared for Pb.", "limits": "There is no silicon channel, gate metal or fixed charge, and the layer was put at the interface by hand. The potentials have no explicit long-range electrostatics. PET-MAD's energies favour large dipoles more than r²SCAN's do, so it probably exaggerates differences between layers. The slab's free faces can set its gap. The melt's height is fixed by an assumed volume for each oxide, which the added thickness mostly repeats.", "note": "This is one small glass. Its step scatters from glass to glass by 0.6 to 1.2 V, depending on the layer, so only the mean of many is a prediction. A state's shares are as the DFT code divides it among the atoms, and another division would give other shares.", "zero_of_the_shifts": "The blank only adds HfO₂ to HfO₂, which should shift nothing, yet its vacuum step lies 0.26 ± 0.05 V from that of the stack with no layer, for an unknown cause. So the zero of these shifts is unsure by about that much, and those from the blank were mostly more negative than the measured ones.", "threshold_shift_of_all_cells_V": {"mean": -0.707, "standard_error": 0.065, "cells": 122, "mean_from_the_stack_with_no_layer": -0.448}, "r2SCAN": {"vacuum_step_hafnia_less_silica_eV": -1.373, "slab_gap_eV": 1.936, "highest_filled_state_shares": {"O": 0.77, "Si": 0.0, "Hf": 0.04, "Pb": 0.19, "Ce": 0.0}, "lowest_empty_state_shares": {"O": 0.03, "Si": 0.0, "Hf": 0.0, "Pb": 0.0, "Ce": 0.96}, "threshold_shift_V": 0.639, "largest_force_left_eV_per_angstrom": 0.166, "dopants": {"Ce": {"effective_coordination_number": 5.21, "oxygen_bond_angstrom": 2.26, "share_of_its_oxygens_on_Si": 0.44, "share_of_its_oxygens_on_Hf": 0.33}, "Pb": {"effective_coordination_number": 3.34, "oxygen_bond_angstrom": 2.35, "share_of_its_oxygens_on_Si": 0.44, "share_of_its_oxygens_on_Hf": 0.62}}, "Si_O_Si_bridges": 42, "oxygens_on_one_Si": 12, "O_O_bonds": 0}, "structure_from_the_learned_potentials": {"cell_angstrom": [10.5, 10.5, 30.0], "elements": "O O Si O O O O O O O Si O O O Si Si O O Si Si O O Si Si O O Si O Si Si O Si Si Si Si Si O Si Si O Si O Si O O O O O Si O O O O O O Si O O O O O O O Si O O Si O O O O O O Hf Hf Hf O O O Hf O O O O O Hf O O O Hf Hf Hf O O O Hf O O O O O Hf O O O O O O O Hf O O O O Hf O Hf O O Hf Hf O O O Hf O O O O O Hf O Hf Hf Hf Hf O Hf O O O Hf O Hf O O O Pb Pb O Pb O O Pb Ce O Ce Pb O Pb O O", "tags": "101000101101001011110110100000111000111111111010111100001000001000010111221122212111221111121222212112122121221211111212211122222221111211122221111111111111111111", "positions_angstrom": [[8.45, 8.893, 10.24], [10.096, 2.97, 6.286], [1.017, 9.794, 11.306], [10.276, 7.886, 8.409], [8.275, 9.634, 7.766], [0.673, 5.413, 7.528], [0.627, 4.495, 11.038], [6.567, 9.819, 5.621], [1.064, 6.658, 10.02], [0.81, 0.808, 11.83], [7.968, 6.648, 6.635], [5.074, 5.912, 12.957], [10.433, 0.871, 7.83], [6.603, 4.826, 8.627], [4.697, 6.741, 11.629], [10.237, 1.318, 6.276], [0.499, 9.872, 15.413], [9.355, 2.566, 11.001], [9.901, 1.592, 12.195], [1.587, 5.871, 11.3], [8.426, 7.992, 5.779], [4.131, 0.441, 10.63], [5.853, 4.475, 12.922], [3.906, 7.888, 8.185], [3.225, 6.08, 11.209], [9.047, 0.356, 5.651], [1.273, 0.52, 8.661], [5.052, 3.951, 6.805], [8.095, 9.594, 6.153], [8.754, 8.41, 8.718], [6.256, 4.057, 11.38], [3.87, 9.379, 10.989], [3.456, 1.923, 10.146], [2.573, 0.771, 6.122], [4.541, 2.48, 7.256], [5.128, 10.182, 6.286], [2.449, 9.251, 11.773], [7.894, 2.17, 16.638], [8.802, 9.233, 11.82], [8.005, 8.3, 12.84], [6.821, 5.104, 10.225], [4.755, 8.367, 11.935], [1.743, 6.451, 14.361], [3.237, 2.852, 11.426], [1.131, 6.44, 12.759], [2.347, 10.496, 7.557], [4.931, 3.375, 13.705], [4.578, 6.407, 8.036], [9.701, 3.982, 10.311], [10.452, 2.505, 13.39], [5.934, 6.44, 10.576], [8.467, 5.091, 10.547], [7.896, 7.128, 8.204], [5.435, 1.147, 6.968], [3.135, 2.264, 6.46], [9.962, 4.317, 7.248], [8.769, 0.359, 12.204], [4.354, 2.448, 8.863], [2.32, 7.533, 7.946], [6.473, 6.124, 6.278], [8.878, 5.3, 6.525], [1.109, 0.936, 5.441], [3.968, 8.549, 9.624], [0.96, 6.769, 8.421], [9.624, 3.639, 8.695], [4.681, 8.892, 7.171], [5.628, 5.337, 7.428], [1.968, 1.72, 9.468], [3.78, 10.468, 5.362], [10.393, 8.842, 11.929], [9.405, 1.956, 16.158], [0.945, 9.838, 9.7], [5.729, 5.592, 22.627], [6.983, 2.09, 24.209], [8.92, 7.289, 19.089], [5.484, 2.128, 20.508], [8.452, 5.595, 22.814], [5.729, 2.091, 22.627], [5.691, 0.342, 24.584], [1.174, 8.699, 20.587], [5.69, 7.347, 24.583], [2.028, 6.877, 20.698], [3.366, 0.916, 13.414], [0.458, 6.868, 15.336], [0.437, 3.843, 24.575], [9.568, 7.343, 23.102], [9.456, 2.187, 19.091], [8.845, 7.655, 17.115], [6.888, 0.642, 20.378], [0.548, 1.017, 16.701], [3.095, 0.27, 18.941], [6.986, 9.089, 24.209], [4.457, 0.318, 20.963], [3.204, 2.094, 22.823], [5.732, 9.088, 22.625], [9.566, 3.843, 23.101], [0.437, 0.342, 24.576], [5.142, 7.391, 20.828], [8.453, 9.092, 22.815], [4.493, 3.86, 21.054], [9.891, 7.341, 20.954], [4.316, 7.346, 23.113], [7.393, 0.968, 17.646], [8.133, 7.341, 24.632], [2.878, 3.843, 24.635], [2.996, 8.908, 19.768], [5.69, 3.845, 24.584], [10.015, 5.455, 18.923], [8.131, 3.843, 24.627], [1.728, 9.092, 24.209], [9.753, 3.853, 21.01], [0.436, 7.343, 24.576], [1.731, 3.76, 20.139], [7.691, 8.871, 19.548], [5.676, 5.452, 20.414], [4.286, 1.991, 18.869], [8.544, 4.043, 19.246], [0.48, 5.587, 22.619], [2.77, 7.692, 14.627], [1.73, 5.591, 24.207], [6.985, 5.593, 24.208], [2.238, 4.903, 14.483], [1.718, 0.316, 20.493], [4.871, 10.336, 15.4], [9.567, 0.344, 23.103], [3.201, 9.095, 22.823], [2.877, 0.344, 24.638], [3.202, 5.594, 22.821], [0.476, 2.091, 22.621], [8.133, 0.342, 24.63], [4.318, 0.344, 23.114], [9.728, 0.35, 20.934], [0.11, 8.396, 16.737], [8.567, 0.298, 19.283], [5.78, 9.29, 20.41], [4.318, 3.845, 23.112], [6.866, 3.586, 20.21], [0.57, 2.008, 20.383], [1.973, 1.732, 15.446], [0.478, 9.088, 22.621], [8.45, 2.092, 22.815], [1.73, 2.092, 24.207], [2.876, 7.343, 24.636], [0.717, 5.435, 20.58], [7.486, 5.929, 19.484], [1.52, 1.714, 18.421], [7.791, 3.637, 17.392], [5.929, 4.315, 15.818], [2.961, 3.708, 18.184], [4.54, 5.466, 18.825], [5.718, 1.14, 13.618], [9.883, 10.163, 17.823], [2.353, 9.978, 17.218], [8.95, 6.38, 13.509], [2.238, 2.793, 13.503], [5.042, 9.512, 18.514], [2.83, 9.953, 14.899], [6.434, 9.515, 16.728], [0.494, 8.038, 18.72], [3.463, 7.418, 18.257], [7.14, 4.759, 13.898], [6.76, 2.264, 15.48]]}, "structure_after_r2SCAN": {"cell_angstrom": [10.5, 10.5, 30.0], "elements": "O O Si O O O O O O O Si O O O Si Si O O Si Si O O Si Si O O Si O Si Si O Si Si Si Si Si O Si Si O Si O Si O O O O O Si O O O O O O Si O O O O O O O Si O O Si O O O O O O Hf Hf Hf O O O Hf O O O O O Hf O O O Hf Hf Hf O O O Hf O O O O O Hf O O O O O O O Hf O O O O Hf O Hf O O Hf Hf O O O Hf O O O O O Hf O Hf Hf Hf Hf O Hf O O O Hf O Hf O O O Pb Pb O Pb O O Pb Ce O Ce Pb O Pb O O", "tags": "101000101101001011110110100000111000111111111010111100001000001000010111221122212111221111121222212112122121221211111212211122222221111211122221111111111111111111", "positions_angstrom": [[8.448, 8.865, 10.244], [10.096, 2.97, 6.286], [1.024, 9.674, 11.279], [10.276, 7.886, 8.409], [8.275, 9.634, 7.766], [0.673, 5.413, 7.528], [0.742, 4.328, 10.836], [6.567, 9.819, 5.621], [1.107, 6.606, 10.016], [0.862, 0.674, 11.877], [7.968, 6.648, 6.635], [5.145, 5.706, 12.908], [10.433, 0.871, 7.83], [6.603, 4.826, 8.627], [4.767, 6.614, 11.624], [10.237, 1.318, 6.276], [0.578, 9.201, 15.056], [9.413, 2.461, 10.988], [9.94, 1.49, 12.196], [1.696, 5.669, 11.169], [8.426, 7.992, 5.779], [4.1, 0.344, 10.571], [5.938, 4.268, 12.814], [3.906, 7.888, 8.185], [3.331, 5.952, 11.093], [9.047, 0.356, 5.651], [1.273, 0.52, 8.661], [5.052, 3.951, 6.805], [8.095, 9.594, 6.153], [8.754, 8.41, 8.718], [6.286, 3.934, 11.244], [3.887, 9.282, 10.997], [3.474, 1.852, 10.115], [2.573, 0.771, 6.122], [4.541, 2.48, 7.256], [5.128, 10.182, 6.286], [2.447, 9.09, 11.741], [7.756, 1.28, 16.278], [8.827, 9.112, 11.834], [8.033, 8.178, 12.848], [6.892, 5.061, 10.208], [4.756, 8.256, 11.962], [2.023, 5.932, 14.169], [3.286, 2.741, 11.422], [1.256, 6.025, 12.685], [2.347, 10.496, 7.557], [5.116, 3.083, 13.549], [4.578, 6.407, 8.036], [9.743, 3.89, 10.297], [10.509, 2.407, 13.375], [6.051, 6.41, 10.611], [8.527, 5.012, 10.568], [7.896, 7.128, 8.204], [5.435, 1.147, 6.968], [3.135, 2.264, 6.46], [9.962, 4.317, 7.248], [8.83, 0.246, 12.223], [4.354, 2.448, 8.863], [2.32, 7.533, 7.946], [6.473, 6.124, 6.278], [8.878, 5.3, 6.525], [1.109, 0.936, 5.441], [4.027, 8.475, 9.638], [0.96, 6.769, 8.421], [9.624, 3.639, 8.695], [4.681, 8.892, 7.171], [5.628, 5.337, 7.428], [1.964, 1.711, 9.472], [3.78, 10.468, 5.362], [10.416, 8.698, 11.884], [9.186, 1.026, 15.597], [0.961, 9.818, 9.684], [5.763, 4.455, 22.22], [7.018, 0.953, 23.801], [9.022, 6.25, 18.64], [5.502, 1.021, 20.102], [8.486, 4.457, 22.406], [5.764, 0.954, 22.219], [5.726, -0.796, 24.176], [1.288, 7.605, 20.266], [5.724, 6.21, 24.175], [2.128, 5.698, 20.08], [3.518, 0.584, 13.298], [0.844, 6.199, 15.253], [0.471, 2.706, 24.168], [9.602, 6.206, 22.694], [9.524, 1.144, 18.599], [9.086, 6.7, 16.702], [6.891, -0.468, 19.976], [0.362, 0.295, 16.308], [3.131, -0.87, 18.545], [7.02, 7.952, 23.801], [4.486, -0.784, 20.565], [3.238, 0.956, 22.415], [5.766, 7.95, 22.218], [9.601, 2.705, 22.693], [0.472, -0.795, 24.168], [5.199, 6.252, 20.396], [8.488, 7.954, 22.407], [4.533, 2.747, 20.644], [9.987, 6.192, 20.573], [4.35, 6.208, 22.706], [7.33, 0.025, 17.246], [8.168, 6.204, 24.224], [2.913, 2.706, 24.228], [3.142, 7.804, 19.461], [5.725, 2.708, 24.176], [10.105, 4.401, 18.522], [8.165, 2.706, 24.22], [1.763, 7.954, 23.801], [9.798, 2.717, 20.606], [0.471, 6.205, 24.168], [1.773, 2.624, 19.768], [7.732, 7.799, 19.097], [5.76, 4.325, 19.999], [4.298, 0.863, 18.467], [8.601, 3.007, 18.904], [0.514, 4.45, 22.212], [3.057, 7.169, 14.299], [1.764, 4.453, 23.8], [7.02, 4.456, 23.801], [2.578, 4.418, 14.311], [1.74, -0.82, 20.1], [4.913, 9.649, 15.109], [9.601, -0.794, 22.695], [3.236, 7.958, 22.415], [2.912, -0.794, 24.23], [3.237, 4.457, 22.414], [0.511, 0.953, 22.213], [8.167, -0.796, 24.223], [4.352, -0.794, 22.706], [9.714, -0.701, 20.502], [0.366, 7.716, 16.496], [8.539, -0.735, 18.872], [5.785, 8.172, 19.957], [4.352, 2.708, 22.704], [6.924, 2.462, 19.826], [0.6, 0.889, 19.958], [1.939, 1.084, 15.316], [0.513, 7.951, 22.213], [8.484, 0.955, 22.407], [1.765, 0.955, 23.8], [2.91, 6.206, 24.228], [0.766, 4.304, 20.184], [7.576, 4.865, 19.109], [1.545, 0.611, 18.05], [7.837, 2.716, 17.071], [6.095, 3.818, 15.688], [2.984, 2.544, 17.762], [4.71, 4.296, 18.364], [5.794, 0.754, 13.312], [9.848, 9.307, 17.356], [2.321, 8.732, 16.895], [8.949, 6.227, 13.658], [2.328, 2.394, 13.439], [5.072, 8.485, 18.086], [2.916, 9.364, 14.586], [6.403, 8.564, 16.257], [0.459, 7.238, 18.486], [3.389, 6.176, 17.991], [7.272, 4.525, 13.743], [6.541, 1.612, 15.261]]}, "run_times": ["melt and quench of 2 cells with the learned potential PET-MAD, 64 runs (162 atoms): 2,190 to 7,304 s each on 4 vCPUs (AMD EPYC, Intel Xeon).", "r²SCAN relaxation, 128 runs (162 atoms): 320 to 14,587 s each on 16 vCPUs (AMD EPYC, Intel Xeon).", "HSE06 single point, 3 runs (162 atoms): 591 to 923 s each on 16 vCPUs (AMD EPYC)."]}